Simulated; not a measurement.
{"formula": "SmZn12", "space_group": "I4/mmm", "property": "electric field gradients and quadrupole couplings", "method": {"name": "r²SCAN", "program": "our DFT code", "known_error": "In our tests on 74 crystals, 83 quadrupole couplings of various elements lay typically 10% from the measured ones, and within 25% four times in five, though small ones can be far off."}, "notes": ["The gradients are for atoms at rest. Vzz is the tensor's principal value of largest size. A coupling is the size of eQVzz/h, for the isotope's tabulated quadrupole moment Q (Stone, IAEA, INDC(NDS)-0833, 2021). A site's number counts its element's sites in the structure's order.", "In our tests on five metals of lanthanides with 4f in the core, each relaxed in both codes, our DFT code's and VASP's gradients at atoms other than the lanthanide and Pt differed by up to a quarter, and small ones and their asymmetries by more.", "Any hyperfine field from the 4f moments of Sm is left out.", "The remaining notes are on the crystal's structure and ground state.", "Sm is calculated as trivalent, with its 4f electrons held in the core, so their moment and levels are left out. Its PAW file is pslibrary's, regenerated with an added f projector that was set by agreement with VASP."], "caution": "Some of these results are doubtful; see the notes after them.", "structure": {"cell": {"a": 8.796, "c": 5.126}, "sites": [["Sm", "2a", 0, 0, 0], ["Zn", "8f", 0.25, 0.25, 0.25], ["Zn", "8i", 0.3555, 0, 0], ["Zn", "8j", 0.2799, 0.5, 0]], "relaxed_in": "r²SCAN", "starting_structure": "a measured one from the Crystallography Open Database"}, "values": {"sites": {"Sm": {"Vzz_1e21_V_per_m2": null}, "Zn1": {"Vzz_1e21_V_per_m2": 1.63, "asymmetry": 0.96, "Vzz_axis": "at right angles to c", "isotope": "67Zn", "quadrupole_coupling_size_MHz": 4.82, "highest_NQR_line_MHz": 1.28}, "Zn2": {"Vzz_1e21_V_per_m2": -3.66, "asymmetry": 0.77, "Vzz_axis": "at right angles to c (towards a neighbouring Zn)", "isotope": "67Zn", "quadrupole_coupling_size_MHz": 10.8, "highest_NQR_line_MHz": 2.97}, "Zn3": {"Vzz_1e21_V_per_m2": 1.84, "asymmetry": 0.31, "Vzz_axis": "at right angles to c", "isotope": "67Zn", "quadrupole_coupling_size_MHz": 5.42, "highest_NQR_line_MHz": 1.59}}}, "ground_state": {"method": "r²SCAN", "program": "our DFT code", "energy_above_hull_meV_per_atom": 8, "magnetic_order_without_4f_moments": "none"}, "notes_on_the_results": {"notes": ["In 10²¹ V/m², Vzz comes out as +1.61 (asymmetry 0.00) at Sm. That isn't given as a value, since the 4f electrons are frozen as a round shell, which leaves out their own gradient.", "At Zn1, a coarser mesh of k-points changes the gradient by 7%.", "At Zn3, a coarser mesh of k-points changes the gradient by 9%.", "Where the asymmetry is near 1, Vzz's sign and axis say little."]}, "run_times": {"this_property": ["Our DFT code, r²SCAN single point with electric field gradients (13 atoms, 1,215 k-points): 15 s on 16 vCPUs (AMD EPYC).", "Our DFT code, r²SCAN single point with electric field gradients (13 atoms, 500 k-points): 24 s on 4 vCPUs (AMD EPYC).", "Together these used 5.6 vCPU-minutes."]}}